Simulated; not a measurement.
{"series": "A film of wurtzite Al₀.₆₇Sc₀.₃₃N (0001), 8 cation planes thick, at the polar bulk's lattice, between two like electrodes, with 1/3 N removed and 1/3 O added for each outermost cation at the top face", "what_changes": "both electrodes", "about": "These values are gathered from the members' own records, and the series may have further members that aren't given here. A pair of members is compared in the methods that have both. The methods disagree on it if two put it in opposite orders, each by more than any stated margin, and it's otherwise too close to tell if one is within that margin. Signs are counted likewise. A percentage is null where the mean size is within the margin. Agreement between methods doesn't show that they're right.", "quantities": [{"quantity": "the electron barrier at the top electrode, with the polarisation pointing towards it, with HSE06's band edges, in eV", "methods_and_checks": ["Each is a shorted, periodic stack at 0 K, relaxed in r²SCAN+rVV10 in VASP from one domain, with interfaces that the learned potential PET-MAD proposed. The other methods are single points on that structure. The electrodes are strained onto the film, by amounts and in cells that can differ between members. An alloy is one ordered arrangement. A stack with an electrode of pure Fe, Co or Ni has collinear spin, and any other has no spin, even if it's magnetic. A barrier is the distance from the Fermi level to the film's band edge, extrapolated to its outermost cations along the straight line of the electrostatic potential at its middle's atoms, whose slope is the field. In a polar (001) fluorite that line is fitted with a tail from each face, which falls to 31% a plane, so its field is the one that the middle would have without the faces' distortions. The values with HSE06's edges are r²SCAN+rVV10's, moved by HSE06's shift of the edge in the film's bulk, so for one bulk their changes are r²SCAN+rVV10's own. These ideal interfaces miss our marks against measured ones, which are rough, oxidised and full of defects. Our 52 barriers with HSE06's edges are a mean of 0.6 eV (28%) off, counting three that we couldn't calculate as wholly wrong, and their changes between electrodes 0.47 eV (94%), with 71% of signs right. In GaN the Fermi level always came out too near the valence band, by up to 1.2 eV. In our own tests, HSE06 in the whole stack differed from its edges alone by a mean of 0.15 eV, and by up to 0.7 (25%). An electrode twice as thick moved two stacks' barriers by up to 0.07 eV (3%), and Quantum ESPRESSO matched VASP's PBEsol barriers to a mean of 0.01 eV (under 1%). Faces of nearly the same energy can have very different barriers, and the search can miss a lower one. Between HfO₂, Hf₀.₅Zr₀.₅O₂ and ZrO₂ on one electrode, beyond the usual shift between those films, 30% of the barriers differed by over 0.25 eV (14% of their mean), and the worst by 2.5 eV, which can reverse the change on switching. So such a difference may come from the face that was found, and not from the film or electrode."], "members": [{"member": "Al(111)", "note": "Its cell has 28 Å², with an electrode strained by up to 1%. It has doubts on a distorted electrode, the k-mesh and a band edge that may pin a lower method.", "HSE06's edges on r²SCAN+rVV10's line-up": 0.78}, {"member": "Mo(110)", "note": "Its cell has 83 Å², with an electrode strained by up to 4%.", "HSE06's edges on r²SCAN+rVV10's line-up": 1.2}, {"member": "Pt(111)", "note": "Its cell has 28 Å², with an electrode strained by up to 2%. It has doubts on the k-mesh.", "HSE06's edges on r²SCAN+rVV10's line-up": 1.81}, {"member": "Ti-ended TiN(111)", "note": "Its cell has 28 Å², with an electrode strained by up to 6%. It has doubts on a band edge that may pin a lower method.", "HSE06's edges on r²SCAN+rVV10's line-up": 1.13}]}, {"quantity": "the electron barrier at the top electrode, with the polarisation pointing towards it, in eV", "methods_and_checks": ["Each is a shorted, periodic stack at 0 K, relaxed in r²SCAN+rVV10 in VASP from one domain, with interfaces that the learned potential PET-MAD proposed. The other methods are single points on that structure. The electrodes are strained onto the film, by amounts and in cells that can differ between members. An alloy is one ordered arrangement. A stack with an electrode of pure Fe, Co or Ni has collinear spin, and any other has no spin, even if it's magnetic. A barrier is the distance from the Fermi level to the film's band edge, extrapolated to its outermost cations along the straight line of the electrostatic potential at its middle's atoms, whose slope is the field. In a polar (001) fluorite that line is fitted with a tail from each face, which falls to 31% a plane, so its field is the one that the middle would have without the faces' distortions. These ideal interfaces miss our marks against measured ones, which are rough, oxidised and full of defects. Our 52 barriers with HSE06's edges are a mean of 0.6 eV (28%) off, counting three that we couldn't calculate as wholly wrong, and their changes between electrodes 0.47 eV (94%), with 71% of signs right. In GaN the Fermi level always came out too near the valence band, by up to 1.2 eV. In our own tests, HSE06 in the whole stack differed from its edges alone by a mean of 0.15 eV, and by up to 0.7 (25%). An electrode twice as thick moved two stacks' barriers by up to 0.07 eV (3%), and Quantum ESPRESSO matched VASP's PBEsol barriers to a mean of 0.01 eV (under 1%). Faces of nearly the same energy can have very different barriers, and the search can miss a lower one. Between HfO₂, Hf₀.₅Zr₀.₅O₂ and ZrO₂ on one electrode, beyond the usual shift between those films, 30% of the barriers differed by over 0.25 eV (14% of their mean), and the worst by 2.5 eV, which can reverse the change on switching. So such a difference may come from the face that was found, and not from the film or electrode."], "members": [{"member": "Al(111)", "note": "Its cell has 28 Å², with an electrode strained by up to 1%. It has doubts on a distorted electrode, the k-mesh and a band edge that may pin a lower method.", "r²SCAN+rVV10": 0.44, "PBEsol": 0.24, "LDA": 0.19, "RPBE": 0.35, "TASK": 0.72}, {"member": "Mo(110)", "note": "Its cell has 83 Å², with an electrode strained by up to 4%.", "r²SCAN+rVV10": 0.86, "PBEsol": 0.64, "LDA": 0.59, "RPBE": 0.74, "TASK": 1.16}, {"member": "Pt(111)", "note": "Its cell has 28 Å², with an electrode strained by up to 2%. It has doubts on the k-mesh.", "r²SCAN+rVV10": 1.47, "PBEsol": 1.2, "LDA": 1.14, "RPBE": 1.29, "TASK": 1.89}, {"member": "Ti-ended TiN(111)", "note": "Its cell has 28 Å², with an electrode strained by up to 6%. It has doubts on a band edge that may pin a lower method.", "r²SCAN+rVV10": 0.79, "PBEsol": 0.64, "LDA": 0.61, "RPBE": 0.73, "TASK": 1.01}], "agreement": {"margin": 0.05, "all methods": {"on_each_member's_sign": {"agree": 4, "disagree": 0}, "on_each_pair's_order": {"agree": 5, "disagree": 0, "too_close_to_tell": 1}}, "PBEsol against r²SCAN+rVV10": {"on_each_member's_sign": {"agree": 4, "disagree": 0}, "on_each_pair's_order": {"agree": 5, "disagree": 0, "too_close_to_tell": 1}, "mean_difference": -0.21, "mean_absolute_difference_as_percent_of_the_mean_size": 23.6, "mean_absolute_difference_in_changes_between_members_as_percent_of_their_mean_size": 12.0}, "LDA against r²SCAN+rVV10": {"on_each_member's_sign": {"agree": 4, "disagree": 0}, "on_each_pair's_order": {"agree": 5, "disagree": 0, "too_close_to_tell": 1}, "mean_difference": -0.258, "mean_absolute_difference_as_percent_of_the_mean_size": 28.9, "mean_absolute_difference_in_changes_between_members_as_percent_of_their_mean_size": 14.9}, "RPBE against r²SCAN+rVV10": {"on_each_member's_sign": {"agree": 4, "disagree": 0}, "on_each_pair's_order": {"agree": 5, "disagree": 0, "too_close_to_tell": 1}, "mean_difference": -0.113, "mean_absolute_difference_as_percent_of_the_mean_size": 12.6, "mean_absolute_difference_in_changes_between_members_as_percent_of_their_mean_size": 12.3}, "TASK against r²SCAN+rVV10": {"on_each_member's_sign": {"agree": 4, "disagree": 0}, "on_each_pair's_order": {"agree": 6, "disagree": 0}, "mean_difference": 0.305, "mean_absolute_difference_as_percent_of_the_mean_size": 34.3, "mean_absolute_difference_in_changes_between_members_as_percent_of_their_mean_size": 19.6}}}, {"quantity": "the electron barrier at the top electrode, with the polarisation pointing away from it, with HSE06's band edges, in eV", "methods_and_checks": ["Each is a shorted, periodic stack at 0 K, relaxed in r²SCAN+rVV10 in VASP from one domain, with interfaces that the learned potential PET-MAD proposed. The other methods are single points on that structure. The electrodes are strained onto the film, by amounts and in cells that can differ between members. An alloy is one ordered arrangement. A stack with an electrode of pure Fe, Co or Ni has collinear spin, and any other has no spin, even if it's magnetic. A barrier is the distance from the Fermi level to the film's band edge, extrapolated to its outermost cations along the straight line of the electrostatic potential at its middle's atoms, whose slope is the field. In a polar (001) fluorite that line is fitted with a tail from each face, which falls to 31% a plane, so its field is the one that the middle would have without the faces' distortions. The values with HSE06's edges are r²SCAN+rVV10's, moved by HSE06's shift of the edge in the film's bulk, so for one bulk their changes are r²SCAN+rVV10's own. These ideal interfaces miss our marks against measured ones, which are rough, oxidised and full of defects. Our 52 barriers with HSE06's edges are a mean of 0.6 eV (28%) off, counting three that we couldn't calculate as wholly wrong, and their changes between electrodes 0.47 eV (94%), with 71% of signs right. In GaN the Fermi level always came out too near the valence band, by up to 1.2 eV. In our own tests, HSE06 in the whole stack differed from its edges alone by a mean of 0.15 eV, and by up to 0.7 (25%). An electrode twice as thick moved two stacks' barriers by up to 0.07 eV (3%), and Quantum ESPRESSO matched VASP's PBEsol barriers to a mean of 0.01 eV (under 1%). Faces of nearly the same energy can have very different barriers, and the search can miss a lower one. Between HfO₂, Hf₀.₅Zr₀.₅O₂ and ZrO₂ on one electrode, beyond the usual shift between those films, 30% of the barriers differed by over 0.25 eV (14% of their mean), and the worst by 2.5 eV, which can reverse the change on switching. So such a difference may come from the face that was found, and not from the film or electrode."], "members": [{"member": "Al(111)", "note": "Its cell has 28 Å², with an electrode strained by up to 1%. It has doubts on a distorted electrode, the k-mesh and a band edge that may pin a lower method.", "HSE06's edges on r²SCAN+rVV10's line-up": 1.19}, {"member": "Mo(110)", "note": "Its cell has 83 Å², with an electrode strained by up to 4%.", "HSE06's edges on r²SCAN+rVV10's line-up": 1.4}, {"member": "Pt(111)", "note": "Its cell has 28 Å², with an electrode strained by up to 2%. It has doubts on the k-mesh.", "HSE06's edges on r²SCAN+rVV10's line-up": 2.35}, {"member": "Ti-ended TiN(111)", "note": "Its cell has 28 Å², with an electrode strained by up to 6%. It has doubts on a band edge that may pin a lower method.", "HSE06's edges on r²SCAN+rVV10's line-up": 0.75}]}, {"quantity": "the electron barrier at the top electrode, with the polarisation pointing away from it, in eV", "methods_and_checks": ["Each is a shorted, periodic stack at 0 K, relaxed in r²SCAN+rVV10 in VASP from one domain, with interfaces that the learned potential PET-MAD proposed. The other methods are single points on that structure. The electrodes are strained onto the film, by amounts and in cells that can differ between members. An alloy is one ordered arrangement. A stack with an electrode of pure Fe, Co or Ni has collinear spin, and any other has no spin, even if it's magnetic. A barrier is the distance from the Fermi level to the film's band edge, extrapolated to its outermost cations along the straight line of the electrostatic potential at its middle's atoms, whose slope is the field. In a polar (001) fluorite that line is fitted with a tail from each face, which falls to 31% a plane, so its field is the one that the middle would have without the faces' distortions. These ideal interfaces miss our marks against measured ones, which are rough, oxidised and full of defects. Our 52 barriers with HSE06's edges are a mean of 0.6 eV (28%) off, counting three that we couldn't calculate as wholly wrong, and their changes between electrodes 0.47 eV (94%), with 71% of signs right. In GaN the Fermi level always came out too near the valence band, by up to 1.2 eV. In our own tests, HSE06 in the whole stack differed from its edges alone by a mean of 0.15 eV, and by up to 0.7 (25%). An electrode twice as thick moved two stacks' barriers by up to 0.07 eV (3%), and Quantum ESPRESSO matched VASP's PBEsol barriers to a mean of 0.01 eV (under 1%). Faces of nearly the same energy can have very different barriers, and the search can miss a lower one. Between HfO₂, Hf₀.₅Zr₀.₅O₂ and ZrO₂ on one electrode, beyond the usual shift between those films, 30% of the barriers differed by over 0.25 eV (14% of their mean), and the worst by 2.5 eV, which can reverse the change on switching. So such a difference may come from the face that was found, and not from the film or electrode."], "members": [{"member": "Al(111)", "note": "Its cell has 28 Å², with an electrode strained by up to 1%. It has doubts on a distorted electrode, the k-mesh and a band edge that may pin a lower method.", "r²SCAN+rVV10": 0.86, "PBEsol": 0.62, "LDA": 0.56, "RPBE": 0.74, "TASK": 1.17}, {"member": "Mo(110)", "note": "Its cell has 83 Å², with an electrode strained by up to 4%.", "r²SCAN+rVV10": 1.06, "PBEsol": 0.83, "LDA": 0.79, "RPBE": 0.93, "TASK": 1.38}, {"member": "Pt(111)", "note": "Its cell has 28 Å², with an electrode strained by up to 2%. It has doubts on the k-mesh.", "r²SCAN+rVV10": 2.01, "PBEsol": 1.7, "LDA": 1.67, "RPBE": 1.8, "TASK": 2.5}, {"member": "Ti-ended TiN(111)", "note": "Its cell has 28 Å², with an electrode strained by up to 6%. It has doubts on a band edge that may pin a lower method.", "r²SCAN+rVV10": 0.42, "PBEsol": 0.26, "LDA": 0.23, "RPBE": 0.34, "TASK": 0.65}], "agreement": {"margin": 0.05, "all methods": {"on_each_member's_sign": {"agree": 4, "disagree": 0}, "on_each_pair's_order": {"agree": 6, "disagree": 0}}, "PBEsol against r²SCAN+rVV10": {"on_each_member's_sign": {"agree": 4, "disagree": 0}, "on_each_pair's_order": {"agree": 6, "disagree": 0}, "mean_difference": -0.235, "mean_absolute_difference_as_percent_of_the_mean_size": 21.6, "mean_absolute_difference_in_changes_between_members_as_percent_of_their_mean_size": 9.3}, "LDA against r²SCAN+rVV10": {"on_each_member's_sign": {"agree": 4, "disagree": 0}, "on_each_pair's_order": {"agree": 6, "disagree": 0}, "mean_difference": -0.275, "mean_absolute_difference_as_percent_of_the_mean_size": 25.3, "mean_absolute_difference_in_changes_between_members_as_percent_of_their_mean_size": 9.7}, "RPBE against r²SCAN+rVV10": {"on_each_member's_sign": {"agree": 4, "disagree": 0}, "on_each_pair's_order": {"agree": 6, "disagree": 0}, "mean_difference": -0.135, "mean_absolute_difference_as_percent_of_the_mean_size": 12.4, "mean_absolute_difference_in_changes_between_members_as_percent_of_their_mean_size": 8.0}, "TASK against r²SCAN+rVV10": {"on_each_member's_sign": {"agree": 4, "disagree": 0}, "on_each_pair's_order": {"agree": 6, "disagree": 0}, "mean_difference": 0.338, "mean_absolute_difference_as_percent_of_the_mean_size": 31.0, "mean_absolute_difference_in_changes_between_members_as_percent_of_their_mean_size": 15.9}}}, {"quantity": "the upward polarisation in the film's middle, as a share of the bulk's at the same strain, after relaxing from the upward state", "methods_and_checks": ["Each is a shorted, periodic stack at 0 K, relaxed in r²SCAN+rVV10 in VASP from one domain, with interfaces that the learned potential PET-MAD proposed. The other methods are single points on that structure. The electrodes are strained onto the film, by amounts and in cells that can differ between members. An alloy is one ordered arrangement. A stack with an electrode of pure Fe, Co or Ni has collinear spin, and any other has no spin, even if it's magnetic. The barriers' changes on switching also miss our mark. Eight are a mean of 0.7 eV (130%) from measured ones, which is worse than guessing no change. SrRuO₃'s screening length on BaTiO₃ is 2.1 and 3.4 times two measured ones. An electrode twice as thick moved two stacks' changes by 0.05 eV (14 and 10%). Faces of nearly the same energy can have very different barriers, and the search can miss a lower one. Between HfO₂, Hf₀.₅Zr₀.₅O₂ and ZrO₂ on one electrode, beyond the usual shift between those films, 30% of the barriers differed by over 0.25 eV (14% of their mean), and the worst by 2.5 eV, which can reverse the change on switching. So such a difference may come from the face that was found, and not from the film or electrode."], "members": [{"member": "Al(111)", "note": "Its cell has 28 Å², with an electrode strained by up to 1%. It has doubts on a distorted electrode, the k-mesh and a band edge that may pin a lower method.", "r²SCAN+rVV10": 0.98}, {"member": "Mo(110)", "note": "Its cell has 83 Å², with an electrode strained by up to 4%.", "r²SCAN+rVV10": 1.0}, {"member": "Pt(111)", "note": "Its cell has 28 Å², with an electrode strained by up to 2%. It has doubts on the k-mesh.", "r²SCAN+rVV10": 0.98}, {"member": "Ti-ended TiN(111)", "note": "Its cell has 28 Å², with an electrode strained by up to 6%. It has doubts on a band edge that may pin a lower method.", "r²SCAN+rVV10": 1.01}]}, {"quantity": "the downward polarisation in the film's middle, as a share of the bulk's at the same strain, after relaxing from the downward state", "methods_and_checks": ["Each is a shorted, periodic stack at 0 K, relaxed in r²SCAN+rVV10 in VASP from one domain, with interfaces that the learned potential PET-MAD proposed. The other methods are single points on that structure. The electrodes are strained onto the film, by amounts and in cells that can differ between members. An alloy is one ordered arrangement. A stack with an electrode of pure Fe, Co or Ni has collinear spin, and any other has no spin, even if it's magnetic. The barriers' changes on switching also miss our mark. Eight are a mean of 0.7 eV (130%) from measured ones, which is worse than guessing no change. SrRuO₃'s screening length on BaTiO₃ is 2.1 and 3.4 times two measured ones. An electrode twice as thick moved two stacks' changes by 0.05 eV (14 and 10%). Faces of nearly the same energy can have very different barriers, and the search can miss a lower one. Between HfO₂, Hf₀.₅Zr₀.₅O₂ and ZrO₂ on one electrode, beyond the usual shift between those films, 30% of the barriers differed by over 0.25 eV (14% of their mean), and the worst by 2.5 eV, which can reverse the change on switching. So such a difference may come from the face that was found, and not from the film or electrode."], "members": [{"member": "Al(111)", "note": "Its cell has 28 Å², with an electrode strained by up to 1%. It has doubts on a distorted electrode, the k-mesh and a band edge that may pin a lower method.", "r²SCAN+rVV10": 1.01}, {"member": "Mo(110)", "note": "Its cell has 83 Å², with an electrode strained by up to 4%.", "r²SCAN+rVV10": 1.03}, {"member": "Pt(111)", "note": "Its cell has 28 Å², with an electrode strained by up to 2%. It has doubts on the k-mesh.", "r²SCAN+rVV10": 1.01}, {"member": "Ti-ended TiN(111)", "note": "Its cell has 28 Å², with an electrode strained by up to 6%. It has doubts on a band edge that may pin a lower method.", "r²SCAN+rVV10": 1.07}]}, {"quantity": "the top electrode's electron barrier with the polarisation pointing away from it, less that with it pointing towards it, in eV", "methods_and_checks": ["Each is a shorted, periodic stack at 0 K, relaxed in r²SCAN+rVV10 in VASP from one domain, with interfaces that the learned potential PET-MAD proposed. The other methods are single points on that structure. The electrodes are strained onto the film, by amounts and in cells that can differ between members. An alloy is one ordered arrangement. A stack with an electrode of pure Fe, Co or Ni has collinear spin, and any other has no spin, even if it's magnetic. A barrier is the distance from the Fermi level to the film's band edge, extrapolated to its outermost cations along the straight line of the electrostatic potential at its middle's atoms, whose slope is the field. In a polar (001) fluorite that line is fitted with a tail from each face, which falls to 31% a plane, so its field is the one that the middle would have without the faces' distortions. A cubic electrode on a perovskite starts from one registry in both polarities, and otherwise each polarity has its own lowest interfaces. A change in their bonding can outweigh the imperfect screening, and reverse the sign. The barriers' changes on switching also miss our mark. Eight are a mean of 0.7 eV (130%) from measured ones, which is worse than guessing no change. SrRuO₃'s screening length on BaTiO₃ is 2.1 and 3.4 times two measured ones. An electrode twice as thick moved two stacks' changes by 0.05 eV (14 and 10%). Faces of nearly the same energy can have very different barriers, and the search can miss a lower one. Between HfO₂, Hf₀.₅Zr₀.₅O₂ and ZrO₂ on one electrode, beyond the usual shift between those films, 30% of the barriers differed by over 0.25 eV (14% of their mean), and the worst by 2.5 eV, which can reverse the change on switching. So such a difference may come from the face that was found, and not from the film or electrode."], "members": [{"member": "Al(111)", "note": "Its cell has 28 Å², with an electrode strained by up to 1%. It has doubts on a distorted electrode, the k-mesh and a band edge that may pin a lower method.", "r²SCAN+rVV10": 0.42, "PBEsol": 0.38, "LDA": 0.37, "RPBE": 0.39, "TASK": 0.45}, {"member": "Mo(110)", "note": "Its cell has 83 Å², with an electrode strained by up to 4%.", "r²SCAN+rVV10": 0.2, "PBEsol": 0.19, "LDA": 0.2, "RPBE": 0.18, "TASK": 0.22}, {"member": "Pt(111)", "note": "Its cell has 28 Å², with an electrode strained by up to 2%. It has doubts on the k-mesh.", "r²SCAN+rVV10": 0.55, "PBEsol": 0.5, "LDA": 0.53, "RPBE": 0.51, "TASK": 0.61}, {"member": "Ti-ended TiN(111)", "note": "Its cell has 28 Å², with an electrode strained by up to 6%. It has doubts on a band edge that may pin a lower method.", "r²SCAN+rVV10": -0.37, "PBEsol": -0.39, "LDA": -0.38, "RPBE": -0.4, "TASK": -0.37}], "agreement": {"margin": 0.05, "all methods": {"on_each_member's_sign": {"agree": 4, "disagree": 0}, "on_each_pair's_order": {"agree": 6, "disagree": 0}}, "PBEsol against r²SCAN+rVV10": {"on_each_member's_sign": {"agree": 4, "disagree": 0}, "on_each_pair's_order": {"agree": 6, "disagree": 0}, "mean_difference": -0.03, "mean_absolute_difference_as_percent_of_the_mean_size": 7.8, "mean_absolute_difference_in_changes_between_members_as_percent_of_their_mean_size": 4.7}, "LDA against r²SCAN+rVV10": {"on_each_member's_sign": {"agree": 4, "disagree": 0}, "on_each_pair's_order": {"agree": 6, "disagree": 0}, "mean_difference": -0.02, "mean_absolute_difference_as_percent_of_the_mean_size": 5.2, "mean_absolute_difference_in_changes_between_members_as_percent_of_their_mean_size": 5.4}, "RPBE against r²SCAN+rVV10": {"on_each_member's_sign": {"agree": 4, "disagree": 0}, "on_each_pair's_order": {"agree": 6, "disagree": 0}, "mean_difference": -0.03, "mean_absolute_difference_as_percent_of_the_mean_size": 7.8, "mean_absolute_difference_in_changes_between_members_as_percent_of_their_mean_size": 2.0}, "TASK against r²SCAN+rVV10": {"on_each_member's_sign": {"agree": 4, "disagree": 0}, "on_each_pair's_order": {"agree": 6, "disagree": 0}, "mean_difference": 0.0275, "mean_absolute_difference_as_percent_of_the_mean_size": 7.1, "mean_absolute_difference_in_changes_between_members_as_percent_of_their_mean_size": 6.4}}}, {"quantity": "the top electrode's effective screening length, in Å", "methods_and_checks": ["Each is a shorted, periodic stack at 0 K, relaxed in r²SCAN+rVV10 in VASP from one domain, with interfaces that the learned potential PET-MAD proposed. The other methods are single points on that structure. The electrodes are strained onto the film, by amounts and in cells that can differ between members. An alloy is one ordered arrangement. A stack with an electrode of pure Fe, Co or Ni has collinear spin, and any other has no spin, even if it's magnetic. A barrier is the distance from the Fermi level to the film's band edge, extrapolated to its outermost cations along the straight line of the electrostatic potential at its middle's atoms, whose slope is the field. In a polar (001) fluorite that line is fitted with a tail from each face, which falls to 31% a plane, so its field is the one that the middle would have without the faces' distortions. The effective screening length is ε₀ times the barrier's change on switching, over the displacement field's. A cubic electrode on a perovskite starts from one registry in both polarities, and otherwise each polarity has its own lowest interfaces. A change in their bonding can outweigh the imperfect screening, and reverse the sign. The barriers' changes on switching also miss our mark. Eight are a mean of 0.7 eV (130%) from measured ones, which is worse than guessing no change. SrRuO₃'s screening length on BaTiO₃ is 2.1 and 3.4 times two measured ones. An electrode twice as thick moved two stacks' changes by 0.05 eV (14 and 10%). Faces of nearly the same energy can have very different barriers, and the search can miss a lower one. Between HfO₂, Hf₀.₅Zr₀.₅O₂ and ZrO₂ on one electrode, beyond the usual shift between those films, 30% of the barriers differed by over 0.25 eV (14% of their mean), and the worst by 2.5 eV, which can reverse the change on switching. So such a difference may come from the face that was found, and not from the film or electrode."], "members": [{"member": "Al(111)", "note": "Its cell has 28 Å², with an electrode strained by up to 1%. It has doubts on a distorted electrode, the k-mesh and a band edge that may pin a lower method.", "r²SCAN+rVV10": 0.017}, {"member": "Mo(110)", "note": "Its cell has 83 Å², with an electrode strained by up to 4%.", "r²SCAN+rVV10": 0.008}, {"member": "Pt(111)", "note": "Its cell has 28 Å², with an electrode strained by up to 2%. It has doubts on the k-mesh.", "r²SCAN+rVV10": 0.023}, {"member": "Ti-ended TiN(111)", "note": "Its cell has 28 Å², with an electrode strained by up to 6%. It has doubts on a band edge that may pin a lower method.", "r²SCAN+rVV10": -0.015}]}, {"quantity": "the built-in voltage, as the top's electron barrier less the bottom's at no displacement field, in V", "methods_and_checks": ["Each is a shorted, periodic stack at 0 K, relaxed in r²SCAN+rVV10 in VASP from one domain, with interfaces that the learned potential PET-MAD proposed. The other methods are single points on that structure. The electrodes are strained onto the film, by amounts and in cells that can differ between members. An alloy is one ordered arrangement. A stack with an electrode of pure Fe, Co or Ni has collinear spin, and any other has no spin, even if it's magnetic. A barrier is the distance from the Fermi level to the film's band edge, extrapolated to its outermost cations along the straight line of the electrostatic potential at its middle's atoms, whose slope is the field. In a polar (001) fluorite that line is fitted with a tail from each face, which falls to 31% a plane, so its field is the one that the middle would have without the faces' distortions. The four built-in voltages that we checked against measurements were a mean of 1.3 V (about 190%) off, and two had the wrong sign. Faces of nearly the same energy can have very different barriers, and the search can miss a lower one. Between HfO₂, Hf₀.₅Zr₀.₅O₂ and ZrO₂ on one electrode, beyond the usual shift between those films, 30% of the barriers differed by over 0.25 eV (14% of their mean), and the worst by 2.5 eV, which can reverse the change on switching. So such a difference may come from the face that was found, and not from the film or electrode."], "members": [{"member": "Al(111)", "note": "Its cell has 28 Å², with an electrode strained by up to 1%. It has doubts on a distorted electrode, the k-mesh and a band edge that may pin a lower method.", "r²SCAN+rVV10": -0.38, "PBEsol": -0.34, "LDA": -0.34, "RPBE": -0.34, "TASK": -0.42}, {"member": "Mo(110)", "note": "Its cell has 83 Å², with an electrode strained by up to 4%.", "r²SCAN+rVV10": -0.26, "PBEsol": -0.24, "LDA": -0.24, "RPBE": -0.24, "TASK": -0.29}, {"member": "Pt(111)", "note": "Its cell has 28 Å², with an electrode strained by up to 2%. It has doubts on the k-mesh.", "r²SCAN+rVV10": -0.27, "PBEsol": -0.23, "LDA": -0.23, "RPBE": -0.24, "TASK": -0.31}, {"member": "Ti-ended TiN(111)", "note": "Its cell has 28 Å², with an electrode strained by up to 6%. It has doubts on a band edge that may pin a lower method.", "r²SCAN+rVV10": -0.59, "PBEsol": -0.53, "LDA": -0.52, "RPBE": -0.54, "TASK": -0.64}], "agreement": {"margin": 0.05, "all methods": {"on_each_member's_sign": {"agree": 4, "disagree": 0}, "on_each_pair's_order": {"agree": 5, "disagree": 0, "too_close_to_tell": 1}}, "PBEsol against r²SCAN+rVV10": {"on_each_member's_sign": {"agree": 4, "disagree": 0}, "on_each_pair's_order": {"agree": 5, "disagree": 0, "too_close_to_tell": 1}, "mean_difference": 0.04, "mean_absolute_difference_as_percent_of_the_mean_size": 10.7, "mean_absolute_difference_in_changes_between_members_as_percent_of_their_mean_size": 10.9}, "LDA against r²SCAN+rVV10": {"on_each_member's_sign": {"agree": 4, "disagree": 0}, "on_each_pair's_order": {"agree": 5, "disagree": 0, "too_close_to_tell": 1}, "mean_difference": 0.0425, "mean_absolute_difference_as_percent_of_the_mean_size": 11.3, "mean_absolute_difference_in_changes_between_members_as_percent_of_their_mean_size": 13.6}, "RPBE against r²SCAN+rVV10": {"on_each_member's_sign": {"agree": 4, "disagree": 0}, "on_each_pair's_order": {"agree": 5, "disagree": 0, "too_close_to_tell": 1}, "mean_difference": 0.035, "mean_absolute_difference_as_percent_of_the_mean_size": 9.3, "mean_absolute_difference_in_changes_between_members_as_percent_of_their_mean_size": 9.1}, "TASK against r²SCAN+rVV10": {"on_each_member's_sign": {"agree": 4, "disagree": 0}, "on_each_pair's_order": {"agree": 5, "disagree": 0, "too_close_to_tell": 1}, "mean_difference": -0.04, "mean_absolute_difference_as_percent_of_the_mean_size": 10.7, "mean_absolute_difference_in_changes_between_members_as_percent_of_their_mean_size": 5.5}}}, {"quantity": "the energy polarised upwards less downwards, in J/m²", "methods_and_checks": ["Each is a shorted, periodic stack at 0 K, relaxed in r²SCAN+rVV10 in VASP from one domain, with interfaces that the learned potential PET-MAD proposed. The other methods are single points on that structure. The electrodes are strained onto the film, by amounts and in cells that can differ between members. An alloy is one ordered arrangement. A stack with an electrode of pure Fe, Co or Ni has collinear spin, and any other has no spin, even if it's magnetic. These energies have no measured values to be checked against. Faces of nearly the same energy can have very different barriers, and the search can miss a lower one. Between HfO₂, Hf₀.₅Zr₀.₅O₂ and ZrO₂ on one electrode, beyond the usual shift between those films, 30% of the barriers differed by over 0.25 eV (14% of their mean), and the worst by 2.5 eV, which can reverse the change on switching. So such a difference may come from the face that was found, and not from the film or electrode."], "members": [{"member": "Al(111)", "note": "Its cell has 28 Å², with an electrode strained by up to 1%. It has doubts on a distorted electrode, the k-mesh and a band edge that may pin a lower method.", "r²SCAN+rVV10": 0.32, "PBEsol": 0.26, "LDA": 0.22, "RPBE": 0.37}, {"member": "Mo(110)", "note": "Its cell has 83 Å², with an electrode strained by up to 4%.", "r²SCAN+rVV10": -0.23, "PBEsol": -0.29, "LDA": -0.31, "RPBE": -0.19}, {"member": "Pt(111)", "note": "Its cell has 28 Å², with an electrode strained by up to 2%. It has doubts on the k-mesh.", "r²SCAN+rVV10": 0.0, "PBEsol": -0.04, "LDA": -0.07, "RPBE": 0.1}, {"member": "Ti-ended TiN(111)", "note": "Its cell has 28 Å², with an electrode strained by up to 6%. It has doubts on a band edge that may pin a lower method.", "r²SCAN+rVV10": -0.62, "PBEsol": -0.64, "LDA": -0.66, "RPBE": -0.6}], "agreement": {"margin": 0.03, "all methods": {"on_each_member's_sign": {"agree": 3, "disagree": 1}, "on_each_pair's_order": {"agree": 6, "disagree": 0}}, "PBEsol against r²SCAN+rVV10": {"on_each_member's_sign": {"agree": 3, "disagree": 0, "too_close_to_tell": 1}, "on_each_pair's_order": {"agree": 6, "disagree": 0}, "mean_difference": -0.045, "mean_absolute_difference_as_percent_of_the_mean_size": 15.4, "mean_absolute_difference_in_changes_between_members_as_percent_of_their_mean_size": 4.6}, "LDA against r²SCAN+rVV10": {"on_each_member's_sign": {"agree": 3, "disagree": 0, "too_close_to_tell": 1}, "on_each_pair's_order": {"agree": 6, "disagree": 0}, "mean_difference": -0.0725, "mean_absolute_difference_as_percent_of_the_mean_size": 24.8, "mean_absolute_difference_in_changes_between_members_as_percent_of_their_mean_size": 6.2}, "RPBE against r²SCAN+rVV10": {"on_each_member's_sign": {"agree": 3, "disagree": 0, "too_close_to_tell": 1}, "on_each_pair's_order": {"agree": 6, "disagree": 0}, "mean_difference": 0.0525, "mean_absolute_difference_as_percent_of_the_mean_size": 17.9, "mean_absolute_difference_in_changes_between_members_as_percent_of_their_mean_size": 8.2}}}, {"quantity": "the energy of the change, with the film polarised upwards, in eV for each atom or OH added, removed or replaced, against the gases' molecules", "methods_and_checks": ["Each is a shorted, periodic stack at 0 K, relaxed in r²SCAN+rVV10 in VASP from one domain, with interfaces that the learned potential PET-MAD proposed. The other methods are single points on that structure. The electrodes are strained onto the film, by amounts and in cells that can differ between members. An alloy is one ordered arrangement. A stack with an electrode of pure Fe, Co or Ni has collinear spin, and any other has no spin, even if it's magnetic. These energies have no measured values to be checked against. Faces of nearly the same energy can have very different barriers, and the search can miss a lower one. Between HfO₂, Hf₀.₅Zr₀.₅O₂ and ZrO₂ on one electrode, beyond the usual shift between those films, 30% of the barriers differed by over 0.25 eV (14% of their mean), and the worst by 2.5 eV, which can reverse the change on switching. So such a difference may come from the face that was found, and not from the film or electrode."], "members": [{"member": "Al(111)", "note": "Its cell has 28 Å², with an electrode strained by up to 1%. It has doubts on a distorted electrode, the k-mesh and a band edge that may pin a lower method.", "r²SCAN+rVV10": -2.53, "PBEsol": -2.47, "LDA": -2.55, "RPBE": -2.47}, {"member": "Mo(110)", "note": "Its cell has 83 Å², with an electrode strained by up to 4%.", "r²SCAN+rVV10": -3.02, "PBEsol": -2.95, "LDA": -3.03, "RPBE": -2.96}, {"member": "Pt(111)", "note": "Its cell has 28 Å², with an electrode strained by up to 2%. It has doubts on the k-mesh.", "r²SCAN+rVV10": -3.61, "PBEsol": -3.49, "LDA": -3.6, "RPBE": -3.45}, {"member": "Ti-ended TiN(111)", "note": "Its cell has 28 Å², with an electrode strained by up to 6%. It has doubts on a band edge that may pin a lower method.", "r²SCAN+rVV10": -3.08, "PBEsol": -3.04, "LDA": -3.13, "RPBE": -3.06}], "agreement": {"margin": 0.05, "all methods": {"on_each_member's_sign": {"agree": 4, "disagree": 0}, "on_each_pair's_order": {"agree": 6, "disagree": 0}}, "PBEsol against r²SCAN+rVV10": {"on_each_member's_sign": {"agree": 4, "disagree": 0}, "on_each_pair's_order": {"agree": 6, "disagree": 0}, "mean_difference": 0.0725, "mean_absolute_difference_as_percent_of_the_mean_size": 2.4, "mean_absolute_difference_in_changes_between_members_as_percent_of_their_mean_size": 7.6}, "LDA against r²SCAN+rVV10": {"on_each_member's_sign": {"agree": 4, "disagree": 0}, "on_each_pair's_order": {"agree": 6, "disagree": 0}, "mean_difference": -0.0175, "mean_absolute_difference_as_percent_of_the_mean_size": 0.7, "mean_absolute_difference_in_changes_between_members_as_percent_of_their_mean_size": 5.8}, "RPBE against r²SCAN+rVV10": {"on_each_member's_sign": {"agree": 4, "disagree": 0}, "on_each_pair's_order": {"agree": 6, "disagree": 0}, "mean_difference": 0.075, "mean_absolute_difference_as_percent_of_the_mean_size": 2.5, "mean_absolute_difference_in_changes_between_members_as_percent_of_their_mean_size": 12.7}}}, {"quantity": "the energy of the change, with the film polarised downwards, in eV for each atom or OH added, removed or replaced, against the gases' molecules", "methods_and_checks": ["Each is a shorted, periodic stack at 0 K, relaxed in r²SCAN+rVV10 in VASP from one domain, with interfaces that the learned potential PET-MAD proposed. The other methods are single points on that structure. The electrodes are strained onto the film, by amounts and in cells that can differ between members. An alloy is one ordered arrangement. A stack with an electrode of pure Fe, Co or Ni has collinear spin, and any other has no spin, even if it's magnetic. These energies have no measured values to be checked against. Faces of nearly the same energy can have very different barriers, and the search can miss a lower one. Between HfO₂, Hf₀.₅Zr₀.₅O₂ and ZrO₂ on one electrode, beyond the usual shift between those films, 30% of the barriers differed by over 0.25 eV (14% of their mean), and the worst by 2.5 eV, which can reverse the change on switching. So such a difference may come from the face that was found, and not from the film or electrode."], "members": [{"member": "Al(111)", "note": "Its cell has 28 Å², with an electrode strained by up to 1%. It has doubts on a distorted electrode, the k-mesh and a band edge that may pin a lower method.", "r²SCAN+rVV10": -3.08, "PBEsol": -2.92, "LDA": -2.93, "RPBE": -3.12}, {"member": "Mo(110)", "note": "Its cell has 83 Å², with an electrode strained by up to 4%.", "r²SCAN+rVV10": -2.63, "PBEsol": -2.44, "LDA": -2.51, "RPBE": -2.64}, {"member": "Pt(111)", "note": "Its cell has 28 Å², with an electrode strained by up to 2%. It has doubts on the k-mesh.", "r²SCAN+rVV10": -3.62, "PBEsol": -3.42, "LDA": -3.48, "RPBE": -3.62}, {"member": "Ti-ended TiN(111)", "note": "Its cell has 28 Å², with an electrode strained by up to 6%. It has doubts on a band edge that may pin a lower method.", "r²SCAN+rVV10": -2.01, "PBEsol": -1.93, "LDA": -2.0, "RPBE": -2.03}], "agreement": {"margin": 0.05, "all methods": {"on_each_member's_sign": {"agree": 4, "disagree": 0}, "on_each_pair's_order": {"agree": 6, "disagree": 0}}, "PBEsol against r²SCAN+rVV10": {"on_each_member's_sign": {"agree": 4, "disagree": 0}, "on_each_pair's_order": {"agree": 6, "disagree": 0}, "mean_difference": 0.158, "mean_absolute_difference_as_percent_of_the_mean_size": 5.6, "mean_absolute_difference_in_changes_between_members_as_percent_of_their_mean_size": 7.4}, "LDA against r²SCAN+rVV10": {"on_each_member's_sign": {"agree": 4, "disagree": 0}, "on_each_pair's_order": {"agree": 6, "disagree": 0}, "mean_difference": 0.105, "mean_absolute_difference_as_percent_of_the_mean_size": 3.7, "mean_absolute_difference_in_changes_between_members_as_percent_of_their_mean_size": 8.3}, "RPBE against r²SCAN+rVV10": {"on_each_member's_sign": {"agree": 4, "disagree": 0}, "on_each_pair's_order": {"agree": 6, "disagree": 0}, "mean_difference": -0.0175, "mean_absolute_difference_as_percent_of_the_mean_size": 0.6, "mean_absolute_difference_in_changes_between_members_as_percent_of_their_mean_size": 2.5}}}]}